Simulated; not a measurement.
{"subject": "Diffusion of one W adatom at an A step (with a square microfacet) of Zn(0001)", "series": ["Adatoms at an A step (with a square microfacet) of Zn(0001), in which the adatom changes", "W adatoms at an A step (with a square microfacet) of metals' close-packed faces, in which the substrate's metal changes"], "substrate": "The cell has Zn₁₀₈ and one adatom, in 7.78 × 18.63 Å at 90°, and is 25.7 Å high. It was cut from the hcp crystal (a = 2.594 Å in r²SCAN+rVV10, and r²SCAN+rVV10's c/a of 1.881), with close-packed rows along x, and its lowest 54 atoms are held. The slab is the vicinal (1 0 -1 8) face, whose straight steps have no kinks and lie only four or five rows apart. The clean slab was relaxed in each semilocal method, also from one random shake, which found nothing lower by over 0.02 eV. No other reconstruction was tried, whatever the real face does.", "method": {"r²SCAN+rVV10": "Plane-wave PAW in the DFT code, with a cutoff of 450 eV (the middle of a smooth one), 4 × 2 k-points shifted off Γ, Gaussian smearing of 0.15 eV extrapolated to zero, and a dipole correction. Spin is collinear, with a free moment. Each site and saddle is converged to 0.03 eV/Å on DFT's own forces, and each saddle's DFT curvature along its path is negative or nearly zero, unless a doubt says otherwise. Forces had an SCF tolerance of 1e-6 eV an atom, which is looser than the default. Each energy had the default, and the program's search for lower electronic states.", "PBEsol": "Converged in the same way at its own lattice constant (+0.1%), with a cutoff of 420 eV. Its points began at r²SCAN+rVV10's, and it had no search of its own for other sites or paths.", "RPBE": "Converged in the same way at its own lattice constant (+3.2%), with a cutoff of 420 eV. r²SCAN+rVV10's points didn't give its barriers, so it had a search of its own, from those paths.", "search": "The learned potential PET-MAD-S v1.6.0 and then PET-OMAD-S v1.0.0, corrected to this case's 32 r²SCAN+rVV10 points, proposed the structures. From 18 unlike places it found 1 site and traced 2 paths between sites. Exchange with the surface's atoms isn't covered. Every energy here is DFT's, but which sites a saddle joins, and the stability of each point in other directions, rest on that corrected potential.", "left_out": "The energies have no zero-point or thermal part, and no spin–orbit coupling. The cell is neutral, and the surface has no defects but those named."}, "known_errors": ["Against 5 measured barriers along steps, r²SCAN+rVV10's median error is 35% (0.27 eV), and against 10 measured Ehrlich–Schwoebel barriers it is 0.15 eV (120% of their mean size), with 0.68 eV the worst. PBEsol's are 39% and 136%, and RPBE's 30% and 98%. Always guessing the median measured value would err by 18% and 0.05 eV (44%), so both miss our marks. It was noticed afterwards that one measured descent probably counts from a trap at the step's brink. Counted so, r²SCAN+rVV10's median error falls to 0.10 eV (85%), which still misses. Real steps have kinks, at which descent can be easier. On flat faces, mostly of metals, r²SCAN+rVV10's barriers have a median error of 26% against 87 measurements, which misses our mark of 20%.", "Against 26 measured adsorption energies of metal atoms, nearly all on metals, r²SCAN+rVV10's median error is 26% (0.53 eV; always guessing the measured median gives 15%), and it binds too strongly in 21. That misses our mark of 10%.", "A harder search from other starts, begun on another potential, was made for 7 random cases of this sort (1 slower one had not ended, and may do worse). It changed none of 27 barriers by over 0.03 eV, and 1 more had a value in only one of the searches. Rearranged structures are only met by chance, and it met one over 0.1 eV below the usual search's lowest in none of those cases.", "In 4 random cases at steps, one more layer with a finer k-mesh and more vacuum changed barriers by a mean of 0.02 eV (4% of their mean size) and at most 0.05 eV, and adsorption energies by a mean of 0.01 eV (1% or less of their mean size) and at most 0.01 eV. It changed one case's Ehrlich–Schwoebel barriers by more, from +0.09 to -0.06 eV by a hop, and from -0.07 to -0.16 by exchange. Wider terraces weren't tried. "], "meanings": "An adsorption energy is from the clean slab and the free atom, and is negative where the atom binds. The terrace's hop runs along the step, between the first and second rows behind the edge's own. A barrier for descending counts from the lowest site at the brink, or from the terrace's if the brink has none. An Ehrlich–Schwoebel barrier is the descent's saddle less that of the terrace's hop. In an exchange the adatom takes the place of an atom of the edge, and pushes it out to the step's foot. Exchange on the terrace and along the foot isn't covered, though on some (100) faces it is the terrace's easier move.", "doubts": ["Some of these results are doubtful; see the notes after them."], "energies_eV": {"barrier for hopping along the step's foot": {"r²SCAN+rVV10": 1.105, "PBEsol": 1.22, "RPBE": 1.161}, "adsorption energy at the step's foot": {"r²SCAN+rVV10": -4.872, "PBEsol": -5.703, "RPBE": -4.597}, "adsorption energy in the rearranged structure": {"r²SCAN+rVV10": -5.867}}, "not_found": ["r²SCAN+rVV10 has no barrier for hopping on the terrace, as its search found no stable site or no path for that.", "RPBE has no barrier for hopping on the terrace, as its search found no stable site or no path for that.", "r²SCAN+rVV10 has no barrier for descending by a hop, as its search found no stable site or no path for that.", "RPBE has no barrier for descending by a hop, as its search found no stable site or no path for that."], "agreement_between_methods": ["The barrier for hopping along the step's foot spans 0.115 eV among these 3 methods, or 10% of their mean size.", "The adsorption energy at the step's foot spans 1.106 eV among these 3 methods, or 22% of their mean size.", "They agree on the sign of each energy that more than one of them gives."], "rates_per_second": {"about": "At 25, 100, 250 and 400 °C, for crossing one copy of that saddle from the site that its barrier counts from, by transition-state theory with no tunnelling or recrossing. The prefactors haven't been checked against measurements, and an error of 0.1 eV in a barrier changes a rate 49-fold at 25 °C and 5.6-fold at 400 °C.", "hopping along the step's foot": {"prefactor": "6.2e12, 7.8e12, 1.1e13, 1.4e13 (assumed to be kT/h, so these rates may be tenfold off or more)", "r²SCAN+rVV10": "1.3e-6, 9.3e-3, 2.5e2, 7.5e4", "PBEsol": "1.5e-8, 2.6e-4, 1.9e1, 1.0e4", "RPBE": "1.5e-7, 1.6e-3, 7.1e1, 2.8e4", "fastest_over_slowest": "88, 36, 13, 7.3"}}, "sites_and_saddles_in_r²SCAN+rVV10": {"site at the step's foot": {"nearest_neighbours_A": "1 Zn at 2.42, 1 Zn at 2.50, 2 Zn at 2.74, 2 Zn at 2.77, 1 Zn at 2.79, 1 Zn at 2.80", "distance_beyond_the_edge's_row_A": 1.49, "height_over_the_edge's_row_A": -0.44, "most_displaced_atom_of_the_slab": "Zn, by 1.28 Å, with its neighbours 2 Zn at 2.48, 1 W at 2.50, 2 Zn at 2.58 Å", "adatom's_Bader_charge_e": 0.15, "adatom's_Hirshfeld_moment_muB": 0.0, "change_in_the_work_function_eV": -0.04, "atoms_around_the_adatom_A": "W 0.00 0.00 0.00; Zn 0.00 0.98 -2.22; Zn 0.00 -2.24 1.12; Zn 2.57 0.51 -0.78; Zn -2.57 0.51 -0.78; Zn 1.26 -1.46 -1.98; Zn -1.26 -1.46 -1.98; Zn -1.25 2.49 -0.21; Zn 1.25 2.49 -0.21; Zn 2.42 -1.61 0.49; Zn -2.42 -1.61 0.49; Zn 1.32 -3.89 -0.18; Zn -1.32 -3.90 -0.18"}, "saddle along the step's foot": {"nearest_neighbours_A": "3 Zn at 2.62, 2 Zn at 2.63", "distance_beyond_the_edge's_row_A": 2.47, "height_over_the_edge's_row_A": -0.16, "most_displaced_atom_of_the_slab": "Zn, by 0.31 Å", "adatom's_Bader_charge_e": 0.1, "adatom's_Hirshfeld_moment_muB": 2.97, "cell's_moment_muB": 3.17, "change_in_the_work_function_eV": -0.06, "adatom's_rough_share_of_the_motion_along_the_path": 0.31, "atoms_around_the_adatom_A": "W 0.00 0.00 0.00; Zn -1.34 -0.24 -2.24; Zn 1.35 -0.24 -2.23; Zn -1.34 -2.24 -0.30; Zn 1.34 -2.24 -0.30; Zn 0.01 2.01 -1.69; Zn -2.58 1.86 -1.40; Zn 2.59 1.86 -1.40; Zn 0.00 -2.42 -2.73"}, "rearranged structure": {"nearest_neighbours_A": "4 Zn at 2.57, 2 Zn at 2.63, 1 Zn at 2.65, 2 Zn at 2.66", "distance_beyond_the_edge's_row_A": 2.4, "height_over_the_edge's_row_A": -0.31, "most_displaced_atom_of_the_slab": "Zn, by 2.64 Å, with its neighbours 3 Zn at 2.55, 1 Zn at 2.58, 1 Zn at 2.63, 1 W at 2.63, 1 Zn at 2.70 Å", "adatom's_Bader_charge_e": 0.14, "adatom's_Hirshfeld_moment_muB": 0.0, "change_in_the_work_function_eV": -0.04, "atoms_around_the_adatom_A": "W 0.00 0.00 0.00; Zn -1.41 2.08 0.51; Zn 1.41 2.08 0.51; Zn -1.35 -0.19 -2.18; Zn 1.35 -0.19 -2.18; Zn -2.61 -0.15 0.23; Zn 2.62 -0.15 0.23; Zn 0.00 1.98 -1.76; Zn -1.30 -2.32 -0.03; Zn 1.30 -2.32 -0.03; Zn 0.00 -2.40 -2.52; Zn 0.00 4.17 0.07"}}, "clean_surface": {"work_function_eV": {"r²SCAN+rVV10": 4.3, "PBEsol": 4.27, "RPBE": 3.96}}, "free_atom": {"moment_muB": {"r²SCAN+rVV10": 6.0, "PBEsol": 6.0, "RPBE": 6.0}, "note": "Each is that method's lowest state, while the real atom has 4 unpaired electrons (by ASE's table)."}, "notes_on_the_results": {"doubts": ["The search met a structure in which the atom has gone beneath the surface, or displaced or reacted with its atoms, and which is 0.99 eV lower in r²SCAN+rVV10 and 0.82 eV lower in RPBE. So any barriers are those of a metastable adatom, and the barrier to that structure, which wasn't calculated, may be lower.", "At the site at the step's foot one of the slab's atoms has moved by 1.3 Å, so the adatom is partly embedded or the surface has buckled under it.", "At the site at the step's foot an atom far from the adatom has moved by 0.5 Å, so its energy probably depends on the cell's size.", "At the rearranged structure an atom far from the adatom has moved by 2.6 Å, so its energy probably depends on the cell's size."]}, "run_times": ["r²SCAN+rVV10 relaxation of a bulk metal in the DFT code (2 atoms): 10 s on 8 vCPUs (AMD EPYC).", "r²SCAN+rVV10 relaxation of a clean slab (108 atoms): 30 s on one H100.", "search for sites and paths on the learned potential PET-MAD-S v1.6.0 (109 atoms): 439 s on 8 vCPUs (Intel Xeon).", "r²SCAN+rVV10 single points that steer the search in the DFT code, 9 runs (109 atoms): 13 to 26 s each on one H100.", "search for sites and paths on the learned potential PET-OMAD-S v1.0.0, corrected to the DFT points so far, 5 runs (109 atoms): 172 to 525 s each on 8 vCPUs (AMD EPYC, Intel Xeon).", "r²SCAN+rVV10 points that settle a minimum, and its search for lower states, in the DFT code, 3 runs (109 atoms): 35 to 67 s each on one H100.", "r²SCAN+rVV10 points that settle a saddle, and its search for lower states, in the DFT code, 2 runs (109 atoms): 66 to 82 s each on one H100.", "r²SCAN+rVV10 single point of a clean slab, with the search for lower states, in the DFT code (108 atoms): 27 s on one H100.", "r²SCAN+rVV10 states of a free atom in the DFT code (1 atoms): 31 s on 8 vCPUs (AMD EPYC).", "PBEsol relaxation of a bulk metal in the DFT code (2 atoms): 8 s on 8 vCPUs (AMD EPYC).", "PBEsol relaxation of a clean slab, 2 runs (108 atoms): 9 to 20 s each on one H100.", "PBEsol single point of a clean slab, with the search for lower states, in the DFT code (108 atoms): 20 s on one H100.", "PBEsol states of a free atom in the DFT code (1 atoms): 13 s on 8 vCPUs (AMD EPYC).", "PBEsol points that settle a minimum, and its search for lower states, in the DFT code (109 atoms): 31 s on one H100.", "PBEsol points that settle a saddle, and its search for lower states, in the DFT code (109 atoms): 86 s on one H100.", "RPBE relaxation of a bulk metal in the DFT code (2 atoms): 8 s on 8 vCPUs (AMD EPYC).", "RPBE relaxation of a clean slab, 2 runs (108 atoms): 11 to 21 s each on one H100.", "RPBE single point of a clean slab, with the search for lower states, in the DFT code (108 atoms): 20 s on one H100.", "RPBE states of a free atom in the DFT code (1 atoms): 13 s on 8 vCPUs (AMD EPYC).", "RPBE points that settle a minimum, and its search for lower states, in the DFT code, 2 runs (109 atoms): 43 to 69 s each on one H100.", "RPBE points that settle a saddle, and its search for lower states, in the DFT code, 2 runs (109 atoms): 41 to 53 s each on one H100.", "search for sites and paths on the learned potential PET-OMat-S v1.0.0, corrected to the DFT points so far, 3 runs (109 atoms): 180 to 929 s each on 8 vCPUs (AMD EPYC, Intel Xeon).", "RPBE single points that steer the search in the DFT code, 3 runs (109 atoms): 14 to 27 s each on one H100."]}